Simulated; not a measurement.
{"formula": "Ca2NiRh3Sb4", "space_group": "P-4m2", "property": "Mössbauer parameters", "of": {"nucleus": "121Sb"}, "method": {"name": "r²SCAN", "program": "dft", "known_error": "In our tests its isomer shifts missed 16 measured ones by 0.5 mm/s on average, and its quadrupole couplings missed 83 measured ones of various elements, three of them Sb's, by 10% in the median."}, "notes": ["The parameters are for atoms at rest. Velocities are for the γ ray of 37.13 keV. The coupling is eQVzz, for the ground level's tabulated quadrupole moment Q of −543 mb (Stone, IAEA, INDC(NDS)-0833, 2021). A site's number counts its element's sites in the structure's order.", "The isomer shift is against InSb, from the density at the nucleus by a straight line that is fitted to the measured shifts of 16 sites. In our tests that line put InSb itself at +0.47 mm/s, and not at zero. How well it ranks similar crystals hasn't been tested.", "Spin–orbit coupling is left out, which can move the gradients at and beside Sb. In our tests it moved some heavy elements' by next to nothing, and Bi's in Bi₂Se₃ by over half."], "values": {"sites": {"Sb1": {"isomer_shift_mm_per_s": 1.43, "quadrupole_coupling_mm_per_s": 7.5, "Vzz_1e21_V_per_m2": -17.1, "asymmetry": 0, "Vzz_axis": "along c"}, "Sb2": {"isomer_shift_mm_per_s": 1.46, "quadrupole_coupling_mm_per_s": 7.36, "Vzz_1e21_V_per_m2": -16.8, "asymmetry": 0, "Vzz_axis": "along c"}, "Sb3": {"isomer_shift_mm_per_s": 1.93, "quadrupole_coupling_mm_per_s": -0.9, "Vzz_1e21_V_per_m2": 2.06, "asymmetry": 0.31, "Vzz_axis": "at right angles to c"}}, "mean_isomer_shift_mm_per_s": 1.69}, "structure": {"cell": {"a": 4.507, "c": 10.388}, "sites": [["Ca", "2g", 0, 0.5, 0.2419], ["Ni", "1a", 0, 0, 0], ["Rh", "1b", 0.5, 0.5, 0], ["Rh", "2g", 0, 0.5, 0.6267], ["Sb", "1c", 0.5, 0.5, 0.5], ["Sb", "1d", 0, 0, 0.5], ["Sb", "2g", 0, 0.5, 0.8763]], "relaxed_in": "r²SCAN", "starting_structure": "a calculated one from the Alexandria database"}, "ground_state": {"method": "r²SCAN", "program": "dft", "energy_above_hull_meV_per_atom": 62, "magnetic_order": "none"}, "notes_on_the_results": {"notes": ["By Löwdin's projections, Sb1's valence shell holds 1.55 s and 3.40 p electrons, of which the p orbital along the axis of Vzz holds 1.30 electrons, and the two across it 1.05 each on average; Sb2's valence shell holds 1.55 s and 3.39 p electrons, of which the p orbital along the axis of Vzz holds 1.30 electrons, and the two across it 1.05 each on average; Sb3's valence shell holds 1.56 s and 3.64 p electrons, of which the p orbital along the axis of Vzz holds 1.25 electrons, and the two across it 1.19 each on average. These counts move charge from anions to cations, so they compare only between sites with like neighbours, and to about 0.03 electron. In our tests such counts followed large changes of a gradient, but not always those of about 10%. In a few test crystals an s electron was worth about −19 mm/s of shift, and a p electron +1."]}, "run_times": {"this_property": ["r²SCAN single point with electric field gradients (10 atoms, 1,960 k-points): 22 s on 16 vCPUs (AMD EPYC).", "r²SCAN single point with electric field gradients (10 atoms, 864 k-points): 70 s on 4 vCPUs (AMD EPYC).", "r²SCAN single point (10 atoms, 432 k-points): 58 s on 4 vCPUs (AMD EPYC).", "Together these used 14 vCPU-minutes."]}}